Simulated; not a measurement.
{"formula": "Ag2BiMnS4", "space_group": "Pmn2_1", "property": "orbital make-up of the electronic states", "method": {"name": "r²SCAN, with Löwdin's projections of the states", "program": "our DFT code", "known_error": "In our tests on 61 crystals, our DFT code and VASP agreed within 0.05 eV on a centre and 1 point on a share nine times in ten, but another choice of orbitals often changes a share by 10 to 60% of itself, and typically moves a centre by 0.1 eV, or by 0.3 for an early metal's d and 0.7 for a metal's p."}, "notes": ["Our DFT code projects the states on free atoms' orbitals, made orthogonal by Löwdin's method, and our own script averages over energy, so counts and shares are approximate.", "A shell's centre is the mean energy of the middle 80% of its filled states, over all its element's atoms, and its marks are the means around their 10% and 90% points. Its count includes its share of the bonds, so a formally empty shell has one too.", "Energies are from the Fermi level, and states are counted down to −12 eV, or −17 for Bi 6s, Bi 6p and S 3p. A shell may have gaps between its marks, so its centre is a mean and needn't be a level. Weight in a distant band can pull a mark far out, and the centre too.", "Densities of states are of both spins, and are converged to about 5%, except beside narrow peaks and in dips. Those at the Fermi level are averaged over about 0.1 eV, so beside a steep edge they take in its tail.", "The rest of the states lies in shells that aren't named, such as most elements' outer s, or in no orbital, as between the atoms. Most metals' empty p shells aren't projected on, so their neighbours' counts and shares take in part of that weight.", "These states are calculated without spin–orbit coupling, which would split Bi 6p.", "The remaining notes are on the crystal's structure and ground state.", "Without a U, r²SCAN can turn an insulating sulfide or selenide with moments into a metal, as r²SCAN did GaV₄S₈ in our tests, though most such metals had no gap in HSE06 either.", "r²SCAN can give a metal moments that are too large, or that the real one lacks, and can choose the wrong order."], "values": {"filled_shells": {"Ag 4d": {"electrons_per_atom": 9.8, "centre_eV": -3.39, "lower_mark_eV": -4.6, "upper_mark_eV": -1.5}, "Bi 6s": {"electrons_per_atom": 1.9, "centre_eV": -10.88, "lower_mark_eV": -14.1, "upper_mark_eV": -4.6}, "Bi 6p": {"electrons_per_atom": 2.2, "centre_eV": null, "lower_mark_eV": null, "upper_mark_eV": -1.5}, "Mn 3d": {"electrons_per_atom": 5.3, "centre_eV": -2.89, "lower_mark_eV": -4.6, "upper_mark_eV": -0.9}, "S 3p": {"electrons_per_atom": 4.8, "centre_eV": -3.14, "lower_mark_eV": -4.9, "upper_mark_eV": -0.7}}, "states_at_the_fermi_level_per_eV_per_atom": 0.3, "mean_states_per_eV_per_atom_in_ranges_from_the_fermi_level": {"−1.5 to 0 eV": 0.71, "−0.3 to 0 eV": 0.39, "0 to 0.3 eV": 0.32, "0 to 1.5 eV": 0.098}, "shares_at_the_fermi_level_percent": {"S 3p": 63, "Mn 3d": 17, "Ag 4d": 12, "Bi 6s": 3, "Bi 6p": 2, "the rest": 4}, "states_at_the_fermi_level_per_eV_per_atom_of_its_element": {"Ag 4d": 0.14, "Bi 6s": 0.061, "Bi 6p": 0.047, "Mn 3d": 0.41, "S 3p": 0.37}}, "structure": {"cell": {"a": 8.552, "b": 6.875, "c": 6.606}, "sites": [["Ag", "4b", 0.2511, 0.1829, 0], ["Bi", "2a", 0, 0.2985, 0.4945], ["Mn", "2a", 0, 0.6719, 0.0068], ["S", "2a", 0, 0.352, 0.8878], ["S", "2a", 0, 0.6553, 0.3648], ["S", "4b", 0.2129, 0.8341, 0.88]], "relaxed_in": "r²SCAN", "starting_structure": "a calculated one from the Alexandria database"}, "ground_state": {"method": "r²SCAN", "program": "our DFT code", "energy_above_hull_meV_per_atom": 89, "magnetic_order": "ferromagnetic"}, "notes_on_the_results": {"notes": ["Part of Bi 6p lies far down, among the s bands, which pull its lower mark down to −11.9 eV, and can pull its centre too, which comes out at −4.62 eV, so neither is given as a value.", "Within 1.5 eV of the Fermi level the density of states, per eV and atom and averaged over about 0.1 eV, is highest (1.09) at −0.95 eV. Unaveraged, it is under 0.002, as in a gap or a very light band, from about +0.48 to +1.38 eV."]}, "run_times": {"this_property": ["Our DFT code, r²SCAN single point with density of states (16 atoms, 120 k-points, 800-point k-mesh for the density of states, spin-polarised): 3.2 min on 16 vCPUs (AMD EPYC)."]}}